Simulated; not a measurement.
{"material": "amorphous SiO₂/largely crystalline HfO₂ with an oxide layer of 50% Li and 50% Nb", "family": "dipole layers between amorphous silica and largely crystalline hafnia", "design": {"dopant": "Li", "codopant": "Nb", "share": 50}, "added_cations_1e14_per_cm2": {"Li": 3.63, "Nb": 3.63}, "method": "Learned potentials made this structure. NEP89 quenched the two films, and PET-MAD relaxed them, and then, with every mass set to 25 u, melted the middle of the stack at 5000 K, held it at 3200 K for 4.5 ps, cooled it to 1400 K in 9 ps and then to 100 K, and relaxed it. r²SCAN at 500 eV (PAW, Γ point, dipole correction) then relaxed it for up to 12 steps, towards 0.12 eV/Å. Atoms tagged 0 stayed where the potentials put them, and those tagged 2 moved as one body. The undoped stacks' and crystalline oxides' values were calculated beforehand in the DFT code, with the same PAW files. A threshold shift is the vacuum step of a blank, which is the same stack with a layer of HfO₂, less this stack's.", "check_against_measurements": "This method missed its check: for six elements, differences between mean shifts were 0.32 V off, where 0.25 was allowed and predicting no change gives 0.44. That supports a large change's direction, and not its size. The other quantities are unchecked. No measured shift was compared for Li. No measured shift was compared for Nb.", "limits": "There is no silicon channel, gate metal or fixed charge, and the layer was put at the interface by hand. The potentials have no explicit long-range electrostatics. PET-MAD's energies favour large dipoles more than r²SCAN's do, so it probably exaggerates differences between layers. The slab's free faces can set its gap. The melt's height is fixed by an assumed volume for each oxide, which the added thickness mostly repeats.", "note": "This is one small glass. Its step scatters from glass to glass by 0.6 to 1.2 V, depending on the layer, so only the mean of many is a prediction. A state's shares are as the DFT code divides it among the atoms, and another division would give other shares.", "zero_of_the_shifts": "The blank only adds HfO₂ to HfO₂, which should shift nothing, yet its vacuum step lies 0.26 ± 0.05 V from that of the stack with no layer, for an unknown cause. So the zero of these shifts is unsure by about that much, and those from the blank were mostly more negative than the measured ones.", "threshold_shift_of_all_cells_V": {"mean": -0.575, "standard_error": 0.079, "cells": 125, "mean_from_the_stack_with_no_layer": -0.315}, "r2SCAN": {"vacuum_step_hafnia_less_silica_eV": -1.027, "slab_gap_eV": 3.431, "highest_filled_state_shares": {"Si": 0.0, "O": 0.95, "Hf": 0.05, "Li": 0.0, "Nb": 0.0}, "lowest_empty_state_shares": {"Si": 0.0, "O": 0.32, "Hf": 0.06, "Li": 0.0, "Nb": 0.61}, "threshold_shift_V": -0.757, "largest_force_left_eV_per_angstrom": 0.1, "dopants": {"Li": {"effective_coordination_number": 3.39, "oxygen_bond_angstrom": 1.96, "share_of_its_oxygens_on_Si": 0.47, "share_of_its_oxygens_on_Hf": 0.67}, "Nb": {"effective_coordination_number": 4.51, "oxygen_bond_angstrom": 1.907, "share_of_its_oxygens_on_Si": 0.5, "share_of_its_oxygens_on_Hf": 0.39}}, "Si_O_Si_bridges": 41, "oxygens_on_one_Si": 14, "O_O_bonds": 0}, "structure_from_the_learned_potentials": {"cell_angstrom": [10.5, 10.5, 29.0], "elements": "Si Si Si O O Si O Si O O O O O Si O Si O Si O O O Si O O Si O O O O O Si Si Si O Si Si O Si O O O O Si O Si O O O O O Si Si O O O Si Si O O O Si O O Si O O O O O O O O O O Hf O Hf Hf Hf O O Hf O O O O O O Hf Hf O Hf Hf O O Hf Hf O O Hf Hf Hf O O O Hf O Hf O Hf Hf O O O O O Hf O O Hf O O O O O O O O O O Hf O O O O O Hf O O Hf O O O Hf Li Nb O Li O O O Nb Li Nb O O O Li Nb O O O O O", "tags": "01111111100001010101110111110010001100111110011111000000000100001001011121112222112112211221212212122121211122121112112211112121121122212122222111111111111111111111", "positions_angstrom": [[6.223, 4.49, 6.582], [5.598, 4.452, 9.516], [8.082, 2.806, 10.383], [4.747, 0.183, 15.443], [0.818, 7.703, 10.954], [2.538, 5.367, 9.917], [1.22, 4.756, 9.2], [1.002, 6.579, 12.106], [2.051, 5.463, 11.487], [4.187, 0.811, 5.931], [7.568, 8.087, 6.033], [6.368, 3.982, 8.11], [7.666, 4.291, 5.834], [6.543, 7.073, 14.331], [9.73, 7.758, 7.514], [4.782, 9.474, 14.342], [4.166, 2.169, 8.125], [0.743, 1.252, 13.812], [9.373, 4.705, 7.768], [1.463, 9.81, 16.488], [2.748, 0.828, 18.072], [4.415, 9.628, 11.232], [4.89, 8.663, 6.386], [4.59, 9.959, 12.8], [8.658, 7.31, 12.03], [5.878, 5.933, 10.04], [7.966, 7.303, 10.556], [7.28, 10.412, 10.871], [3.679, 10.112, 8.225], [10.27, 10.38, 7.242], [7.505, 0.195, 9.284], [9.988, 9.17, 8.256], [6.169, 7.696, 6.842], [6.127, 0.39, 8.407], [6.445, 7.428, 10.007], [2.196, 3.359, 15.192], [9.416, 6.224, 5.484], [9.2, 7.764, 5.979], [9.423, 3.679, 10.072], [7.839, 9.176, 16.812], [4.32, 6.184, 16.668], [2.722, 6.912, 9.352], [1.916, 8.241, 9.92], [8.571, 9.499, 8.933], [10.389, 3.931, 8.781], [5.463, 8.453, 10.806], [8.191, 1.669, 9.221], [6.522, 3.47, 10.497], [2.843, 4.729, 14.632], [9.126, 8.861, 12.242], [9.216, 4.729, 6.138], [3.746, 9.859, 6.605], [6.428, 7.874, 8.465], [5.076, 3.48, 5.976], [2.205, 9.547, 6.064], [0.645, 10.102, 5.908], [0.906, 2.618, 6.239], [0.977, 9.071, 8.876], [0.717, 1.18, 5.436], [3.926, 4.466, 9.662], [3.995, 2.358, 6.505], [5.842, 6.102, 6.544], [2.51, 2.918, 6.113], [4.596, 0.791, 8.888], [4.549, 0.611, 10.487], [0.59, 2.769, 7.859], [10.373, 3.712, 5.562], [2.943, 9.142, 10.784], [10.183, 8.895, 5.213], [9.892, 6.257, 12.309], [7.872, 0.183, 13.887], [3.342, 2.392, 15.758], [9.733, 4.595, 21.964], [2.985, 8.616, 18.505], [9.026, 7.578, 16.46], [6.347, 5.586, 18.365], [0.984, 0.46, 22.257], [6.233, 8.368, 23.354], [2.729, 3.122, 23.357], [6.233, 9.842, 21.965], [4.126, 3.424, 19.245], [0.675, 4.614, 18.178], [6.233, 1.87, 21.772], [0.909, 0.627, 19.99], [1.009, 8.333, 19.997], [4.481, 1.825, 23.73], [0.983, 1.83, 23.73], [5.789, 8.75, 18.839], [7.52, 10.1, 18.637], [9.733, 3.124, 23.357], [2.734, 9.845, 21.971], [9.768, 7.284, 19.652], [6.23, 3.121, 23.356], [2.614, 5.41, 18.31], [0.983, 7.078, 23.73], [9.736, 8.373, 23.359], [4.406, 10.158, 18.427], [2.733, 1.872, 21.771], [7.51, 6.643, 15.572], [4.483, 0.458, 22.256], [4.481, 5.707, 22.25], [1.366, 8.739, 14.838], [6.236, 7.119, 21.768], [4.483, 6.238, 20.022], [7.979, 1.826, 23.728], [9.776, 1.865, 19.515], [7.414, 1.706, 15.98], [1.169, 9.71, 18.427], [7.984, 7.075, 23.723], [0.982, 5.712, 22.254], [6.441, 7.069, 19.731], [0.979, 4.272, 23.783], [8.129, 5.928, 20.155], [9.412, 3.426, 18.297], [1.111, 3.108, 19.456], [4.481, 4.266, 23.778], [8.705, 0.238, 15.771], [9.817, 8.754, 15.084], [9.739, 1.874, 21.773], [2.734, 8.371, 23.357], [10.077, 8.514, 17.993], [5.385, 3.625, 16.853], [9.665, 6.059, 17.817], [8.128, 0.808, 20.118], [7.981, 4.268, 23.779], [0.814, 5.823, 20.024], [9.735, 9.845, 21.97], [8.062, 8.432, 19.723], [6.165, 8.66, 14.493], [6.232, 4.592, 21.965], [2.572, 6.99, 19.645], [5.991, 0.693, 17.906], [4.484, 7.073, 23.723], [2.732, 7.122, 21.77], [9.744, 7.124, 21.771], [5.66, 2.651, 14.093], [7.982, 5.707, 22.252], [3.543, 8.506, 14.765], [2.73, 4.594, 21.968], [7.983, 0.457, 22.257], [4.485, 9.515, 23.781], [7.982, 9.517, 23.782], [0.985, 9.52, 23.787], [2.808, 2.039, 19.692], [9.793, 2.856, 16.328], [3.378, 6.449, 15.119], [1.071, 3.736, 16.365], [8.124, 4.82, 18.511], [1.668, 7.176, 13.43], [4.242, 0.519, 20.157], [1.472, 2.694, 13.877], [8.607, 0.211, 12.267], [6.365, 2.81, 12.421], [5.505, 2.054, 15.717], [10.221, 1.336, 15.102], [9.398, 0.633, 17.863], [1.79, 7.058, 15.981], [2.72, 0.644, 15.941], [4.646, 4.832, 18.069], [1.78, 0.038, 13.967], [7.453, 6.881, 13.008], [8.118, 2.177, 11.863], [5.116, 6.349, 14.129], [10.373, 0.927, 12.468]]}, "structure_after_r2SCAN": {"cell_angstrom": [10.5, 10.5, 29.0], "elements": "Si Si Si O O Si O Si O O O O O Si O Si O Si O O O Si O O Si O O O O O Si Si Si O Si Si O Si O O O O Si O Si O O O O O Si Si O O O Si Si O O O Si O O Si O O O O O O O O O O Hf O Hf Hf Hf O O Hf O O O O O O Hf Hf O Hf Hf O O Hf Hf O O Hf Hf Hf O O O Hf O Hf O Hf Hf O O O O O Hf O O Hf O O O O O O O O O O Hf O O O O O Hf O O Hf O O O Hf Li Nb O Li O O O Nb Li Nb O O O Li Nb O O O O O", "tags": "01111111100001010101110111110010001100111110011111000000000100001001011121112222112112211221212212122121211122121112112211112121121122212122222111111111111111111111", "positions_angstrom": [[6.223, 4.49, 6.582], [5.589, 4.428, 9.525], [8.093, 2.773, 10.409], [4.713, 0.011, 15.434], [0.746, 7.681, 10.94], [2.521, 5.355, 9.952], [1.213, 4.757, 9.204], [0.878, 6.544, 12.09], [1.998, 5.467, 11.511], [4.187, 0.811, 5.931], [7.568, 8.087, 6.033], [6.368, 3.982, 8.11], [7.666, 4.291, 5.834], [6.574, 6.901, 14.463], [9.73, 7.758, 7.514], [4.738, 9.279, 14.366], [4.166, 2.169, 8.125], [0.591, 1.113, 14.093], [9.373, 4.705, 7.768], [1.448, 9.441, 16.761], [2.848, 0.444, 18.327], [4.359, 9.596, 11.241], [4.89, 8.663, 6.386], [4.518, 9.805, 12.837], [8.548, 7.218, 12.087], [5.84, 5.919, 10.018], [7.879, 7.302, 10.61], [7.265, 10.368, 10.891], [3.679, 10.112, 8.225], [10.27, 10.38, 7.242], [7.496, 0.177, 9.31], [9.988, 9.17, 8.256], [6.169, 7.696, 6.842], [6.127, 0.39, 8.407], [6.391, 7.418, 10.001], [2.072, 3.184, 15.441], [9.416, 6.224, 5.484], [9.2, 7.764, 5.979], [9.43, 3.646, 10.073], [7.769, 8.951, 16.93], [4.348, 6.108, 17.055], [2.702, 6.901, 9.39], [1.873, 8.221, 9.941], [8.571, 9.499, 8.933], [10.389, 3.931, 8.781], [5.387, 8.424, 10.781], [8.185, 1.645, 9.244], [6.54, 3.468, 10.505], [2.835, 4.545, 15.007], [8.996, 8.762, 12.392], [9.216, 4.729, 6.138], [3.746, 9.859, 6.605], [6.428, 7.874, 8.465], [5.076, 3.48, 5.976], [2.205, 9.547, 6.064], [0.645, 10.102, 5.908], [0.906, 2.618, 6.239], [0.977, 9.071, 8.876], [0.717, 1.18, 5.436], [3.91, 4.446, 9.698], [3.995, 2.358, 6.505], [5.842, 6.102, 6.544], [2.51, 2.918, 6.113], [4.596, 0.791, 8.888], [4.53, 0.576, 10.493], [0.59, 2.769, 7.859], [10.373, 3.712, 5.562], [2.873, 9.14, 10.812], [10.183, 8.895, 5.213], [9.784, 6.15, 12.208], [7.747, 0.124, 13.975], [3.176, 2.098, 15.89], [9.751, 4.215, 22.246], [3.067, 8.266, 18.832], [9.061, 7.434, 16.679], [6.331, 5.159, 18.635], [1.002, 0.08, 22.539], [6.251, 7.988, 23.636], [2.747, 2.742, 23.638], [6.251, 9.462, 22.247], [4.116, 3.06, 19.446], [0.646, 4.321, 18.506], [6.25, 1.49, 22.054], [0.916, 0.267, 20.207], [1.022, 7.94, 20.184], [4.499, 1.445, 24.011], [1.001, 1.45, 24.012], [5.866, 8.301, 19.037], [7.712, 9.643, 18.907], [9.75, 2.744, 23.639], [2.752, 9.465, 22.253], [9.734, 6.974, 19.946], [6.248, 2.741, 23.638], [2.606, 5.094, 18.542], [1.001, 6.698, 24.012], [9.754, 7.993, 23.64], [4.559, 9.799, 18.735], [2.751, 1.492, 22.053], [7.602, 6.54, 15.675], [4.5, 0.078, 22.538], [4.498, 5.327, 22.532], [1.335, 8.539, 14.963], [6.254, 6.739, 22.049], [4.487, 5.854, 20.315], [7.996, 1.446, 24.01], [9.777, 1.532, 19.775], [7.077, 1.55, 16.08], [1.275, 9.349, 18.69], [8.002, 6.696, 24.005], [1.0, 5.332, 22.536], [6.434, 6.663, 20.015], [0.997, 3.892, 24.065], [8.144, 5.544, 20.418], [9.411, 3.187, 18.675], [1.156, 2.733, 19.671], [4.499, 3.887, 24.06], [8.414, 0.117, 15.951], [9.815, 8.578, 15.302], [9.757, 1.495, 22.055], [2.751, 7.991, 23.638], [9.822, 8.473, 18.411], [5.13, 3.442, 16.899], [9.747, 5.895, 18.084], [8.236, 0.373, 20.406], [7.999, 3.888, 24.061], [0.829, 5.461, 20.324], [9.753, 9.465, 22.252], [8.021, 8.041, 20.17], [6.139, 8.485, 14.518], [6.25, 4.212, 22.246], [2.601, 6.626, 19.924], [6.176, 0.265, 18.296], [4.502, 6.694, 24.005], [2.749, 6.742, 22.052], [9.761, 6.744, 22.052], [5.43, 2.575, 14.016], [7.999, 5.327, 22.534], [3.536, 8.27, 14.831], [2.747, 4.215, 22.25], [8.0, 0.077, 22.539], [4.503, 9.135, 24.063], [7.999, 9.137, 24.064], [1.003, 9.141, 24.068], [2.832, 1.654, 19.95], [9.863, 2.386, 16.827], [3.473, 6.259, 15.477], [1.01, 3.476, 16.672], [8.099, 4.488, 18.803], [1.397, 7.152, 13.462], [4.278, 0.151, 20.449], [1.262, 2.594, 14.147], [8.528, 0.13, 12.374], [6.404, 2.862, 12.471], [5.256, 1.93, 15.62], [10.03, 1.126, 15.35], [9.222, 0.564, 17.987], [1.784, 6.856, 16.089], [2.613, 0.358, 16.242], [4.607, 4.499, 18.3], [1.667, -0.066, 14.279], [7.387, 6.679, 13.077], [8.121, 2.128, 11.884], [5.175, 6.096, 14.441], [10.279, 0.799, 12.708]]}, "run_times": ["melt and quench of 2 cells with the learned potential PET-MAD, 64 runs (164 atoms): 2,127 to 5,883 s each on 4 vCPUs (AMD EPYC, Intel Xeon).", "r²SCAN relaxation, 125 runs (164 atoms): 100 to 627 s each on 16 vCPUs (AMD EPYC, Intel Xeon).", "HSE06 single point, 4 runs (164 atoms): 667 to 823 s each on 16 vCPUs (AMD EPYC, Intel Xeon)."]}